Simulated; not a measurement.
{"formula": "EuYbI4", "space_group": "P2/m", "property": "one free layer's structure and bands, and the energy to peel it off the crystal", "method": {"name": "r²SCAN+rVV10, with HSE06 for the gap that is marked so", "program": "our DFT code", "known_error": "Layers with moments or a Hubbard U are all but untested against measurement, and in our tests of r²SCAN+rVV10 on others its exfoliation energies lay within the wide scatter of measurements for three crystals and 35% under the one measurement for a fourth, the gaps of 11 monolayers were on average a fifth narrower than tunnelling spectra give on a substrate (which itself narrows them), and the ionisation energies of three dichalcogenides were within 0.15 eV of the usual values on a substrate, so that with the narrow gaps their affinities came out 0.4 to 0.6 eV too large, while wide-gap BN's ionisation energy was 1.5 eV too small. Those tests were all without HSE06."}, "notes": ["The layer's other figures leave out spin–orbit coupling.", "The free layer keeps the order of spins that it has within the crystal, and no other was tried.", "The shortest contact between the crystal's layers is I–I.", "The layer was relaxed with about 14 Å of vacuum between its images, keeping its symmetry, and wasn't tested for distortions or unstable vibrations. Its cell is converged to about 0.3% by its stress, with any steps made between relaxations in fixed cells.", "The space group and the ground state are the bulk crystal's, as are the sizes of the errors in the later notes, though their warnings about the method hold for the layer too.", "The remaining notes are on the crystal's structure and ground state.", "r²SCAN can make the volume of a compound of divalent Eu 5% too small. r²SCAN binds trivalent Yb too weakly, by about 0.6 eV for each Yb atom beyond its usual error, and divalent YbCl₂ by 0.4, in our tests against measurement.", "r²SCAN puts europium's and ytterbium's filled 4f states too high, so the real gap may be much wider than r²SCAN's.", "The ground state's two gaps alone don't show whether spin–orbit coupling has inverted the bands.", "With spin–orbit coupling a gap in r²SCAN+rVV10 is usually too narrow, unless the bands are inverted, so it needn't be nearer the real one than the gap without.", "r²SCAN+rVV10 can choose the wrong magnetic order, or give one to a crystal that really has none."], "caution": "Some of these results are doubtful; see the notes after them.", "structure": {"free_layer": {"layer_group_in_its_standard_setting": "p2/m11", "cell": {"a": 4.508, "b": 7.852, "gamma": 90.0}, "columns": ["element", "x", "y", "height_Å", "moment_within_its_sphere_μB"], "atoms": [["Eu", 0.0, 0.0, 0.0, 6.93], ["Yb", 0.5, 0.5, 0.0, -0.01], ["I", 0.5, 0.8215, -1.83, -0.02], ["I", 0.0, 0.3432, -1.786, -0.01], ["I", 0.0, 0.6568, 1.786, -0.01], ["I", 0.5, 0.1785, 1.83, -0.02]], "relaxed_in": "r²SCAN+rVV10"}, "bulk_crystal": {"cell": {"a": 6.988, "b": 4.508, "c": 7.852, "beta": 90.2}, "sites": [["Eu", "1a", 0, 0, 0], ["Yb", "1f", 0, 0.5, 0.5], ["I", "2m", 0.2543, 0, 0.3437], ["I", "2n", 0.2618, 0.5, 0.8225]], "relaxed_in": "r²SCAN+rVV10", "starting_structure": "a calculated one from the Open Quantum Materials Database"}}, "values": {"exfoliation_energy_meV_per_Å2": 11.0, "exfoliation_energy_meV_per_atom": 65, "layer_band_gap_eV": 0.71, "layer_gap_is_direct": null, "layer_least_direct_gap_within_one_spin_eV": 0.72, "layer_least_direct_gap_at": "Γ", "layer_band_gap_hse06_eV": 2.93, "layer_band_gap_with_spin_orbit_eV": 0.24, "layer_ionisation_energy_eV": 3.74, "layer_electron_affinity_eV": 3.03, "layer_magnetic_order": "ferromagnetic", "layer_net_moment_μB_per_formula_unit": 7.0, "layer_thickness_between_outermost_nuclei_Å": 3.66, "layer_strain_when_freed_percent": 0.0, "layer_spacing_in_the_crystal_Å": 6.99, "shortest_contact_between_layers_Å": 4.21}, "ground_state": {"method": "r²SCAN+rVV10", "program": "our DFT code", "energy_above_hull_meV_per_atom": 8, "magnetic_order": "ferromagnetic", "kind_of_order_is_decided_in_this_method": false}, "notes_on_the_results": {"notes": ["The layer's gap comes out indirect, with its valence top at Γ and its conduction bottom at S, but by under 0.1 eV, too little for the method to settle.", "In HSE06, by our DFT code, at the same positions and without spin–orbit coupling, the layer's gap is 2.93 eV. With divalent europium this gap depends on the code: VASP's is usually about 0.3 eV narrower than our DFT code's. The crystal's gap in HSE06 is 2.78 eV.", "In our DFT code's r²SCAN+rVV10, the layer's gap is 0.24 eV with spin–orbit coupling and 0.71 eV without. The gaps alone don't show whether it has inverted the bands. The run with the coupling was started with the spins along the layer's normal.", "The remaining notes are on the crystal's structure and ground state.", "The magnetic order is undecided, since the lowest states are too close to rank with confidence.", "The gap depends on the order: in r²SCAN+rVV10 and on the same k-points, another state, with opposed spins and no net moment, has a gap that is 0.05 eV wider."]}, "run_times": {"this_property": ["Our DFT code, r²SCAN+rVV10 single point, 7 runs (6 atoms, 168 k-points, spin-polarised): 8 to 24 s each on 16 vCPUs, summing to 2.0 min.", "Our DFT code, r²SCAN+rVV10 single point, 2 runs (6 atoms, 28 k-points, spin-polarised, cell with vacuum): 18 to 22 s each on 4 vCPUs (AMD EPYC).", "Our DFT code, r²SCAN+rVV10 relaxation in a fixed cell, 3 runs (6 atoms, 28 k-points, spin-polarised, cell with vacuum, 4 steps): 19 to 22 s each on 16 vCPUs (Intel Xeon), summing to 60 s.", "Our DFT code, r²SCAN+rVV10 single point with band energies, 5 runs (6 atoms, spin-polarised, cell with vacuum): from 19 s (24 k-points, bands at 13 k-points) to 30 s (28 k-points, bands at 79 k-points) on 16 vCPUs, summing to 1.9 min.", "Our DFT code, HSE06 single point with band energies (6 atoms, 18 k-points, bands at 3 k-points, spin-polarised): 4.0 min on 32 vCPUs (Intel Xeon).", "Our DFT code, HSE06 single point with band energies (6 atoms, 45 k-points, bands at 3 k-points, spin-polarised): 3.0 min on 16 vCPUs (Intel Xeon).", "Our DFT code, r²SCAN+rVV10+SOC single point with band energies, 2 runs (6 atoms, 24 k-points, cell with vacuum): 38 s (with a search for the band edges over many further k-points) and 58 s (bands at 13 k-points) on 16 vCPUs (Intel Xeon).", "Together these used 4.7 vCPU-hours."]}}